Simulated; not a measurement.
{"formula": "HfP2O7", "space_group": "P-1", "property": "refractive index and optical absorption", "method": {"name": "r²SCAN by independent particles, moved to HSE06's gap, without excitons, local fields, phonons or spin–orbit coupling", "program": "dft", "known_error": "In our tests on 54 crystals with direct gaps over 1.2 eV, it missed the refractive index measured below the gap by 3% on average, while Abbe numbers were about a quarter too high, and absorption near the edge was often only half the measured."}, "notes": ["The onsets share the error of HSE06's gap. In our tests on 19 crystals other than halides to which it gave over 6 eV, HSE06 missed the measured gap, mostly an edge of absorption, by 0.65 eV on average, and was usually too narrow.", "Coordinates of k are in the reciprocal axes of the conventional cell.", "The remaining notes are on the crystal's structure and ground state.", "The gap in r²SCAN is typically 20 to 30% too narrow, by our tests."], "caution": "The crystal's structure or ground state is in some doubt; see the notes after the results.", "structure": {"cell": {"a": 5.045, "b": 7.144, "c": 8.434, "alpha": 91.81, "beta": 94.34, "gamma": 105.66}, "sites": [["Hf", "1a", 0, 0, 0], ["Hf", "1h", 0.5, 0.5, 0.5], ["P", "2i", 0.0013, 0.3663, 0.7399], ["P", "2i", 0.3718, 0.7477, 0.8115], ["O", "2i", 0.0833, 0.8064, 0.1585], ["O", "2i", 0.167, 0.3299, 0.6048], ["O", "2i", 0.1833, 0.8789, 0.8267], ["O", "2i", 0.2024, 0.5348, 0.8578], ["O", "2i", 0.2424, 0.5614, 0.3193], ["O", "2i", 0.3768, 0.1938, 0.0694], ["O", "2i", 0.4474, 0.7266, 0.6421]], "relaxed_in": "r²SCAN", "starting_structure": "a calculated one from the Materials Project"}, "values": {"refractive_index_at_long_wavelengths": 1.6, "electronic_permittivity": 2.58, "refractive_index_at_589_nm": 1.62, "refractive_index_at_589_nm_by_polarisation": {"at 32° from b": 1.6, "at 32° from c": 1.62, "at 30° from a": 1.63}, "birefringence_at_long_wavelengths": 0.033, "birefringence_at_589_nm": 0.034, "abbe_number": 64, "onset_of_direct_absorption_at_1_per_μm_eV": 7.5, "onset_above_band_gap_eV": 0.19, "onset_of_direct_absorption_at_10_per_μm_eV": 7.6, "direct_absorption_at_589_nm_per_μm": 0, "efficiency_of_an_ideal_solar_cell_0.5_μm_thick_by_direct_absorption_percent": 0.0}, "ground_state": {"method": "r²SCAN", "program": "dft", "energy_above_hull_meV_per_atom": 17, "magnetic_order": "none"}, "notes_on_the_results": {"notes": ["Every transition is moved up by 1.27 eV, which makes the least direct gap 7.47 eV, as in HSE06. The band gap in HSE06 is 7.32 eV, and without phonons nothing is absorbed between the two.", "The transition across r²SCAN's least direct gap, at the zone-boundary point k = (0.5, −0.5, 0), is weak: its Kane energy 2|p|²/m is 0.36 eV, as a mean over polarisations. The first transition at that point whose mean Kane energy is 1 eV or more lies 0.25 eV higher.", "Some polarisation reaches 1 per μm at 7.47 eV, and at 7.57 eV all of them do, a spread of 0.10 eV. The first polarisation lies at 31° from c and the last at 31° from a, 87° apart.", "Up to 14 eV, the mean ε₂, smoothed by 0.1 eV, has peaks of 2.9 at 8.3 eV, 1.6 at 9.5 eV and 3.0 at 12.2 eV.", "Spin–orbit coupling, which is left out, narrows the band gap by 0.05 eV, but hardly changes the least direct one.", "The remaining notes are on the crystal's structure and ground state.", "The crystal lies 17 meV per atom above another structure of this formula, one from the Materials Project in space group P2_1/c."]}, "run_times": {"this_property": ["HSE06 single point with band energies (20 atoms, 24 k-points, bands at 6 k-points): 26 s on 16 vCPUs (AMD EPYC).", "r²SCAN single point with independent-particle optics (20 atoms, 72 k-points, 36-point k-mesh for the optics, 154 bands, k·p interpolation between the k-points): 32 s on 16 vCPUs (AMD EPYC).", "r²SCAN single point with independent-particle optics (20 atoms, 72 k-points, 1 k-point for the optics, 53 empty bands): 17 s on 16 vCPUs (AMD EPYC).", "Together these used 20 vCPU-minutes."]}}